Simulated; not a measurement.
{"formula": "Ba8Al10O5(BO3)12", "space_group": "P-1", "property": "point defect", "of": {"defect": "B vacancy", "site": ["B", "2i", 0.0685, 0.426, 0.3344]}, "method": {"name": "r²SCAN supercell at one k-point, searched from several starting structures in PBEsol, corrected for its size, and set against HSE06's band edges", "program": "VASP 6.6.1, with our DFT code for the band edges and the permittivity, and pydefect 0.10.1 for the correction"}, "notes": ["At a charge of −1 or above, the vacancy's holes can bond the anions around it in many ways. So further starting structures brought those anions together, or moved one towards the empty site. The most promising new structures, if any, were also relaxed in r²SCAN, and count where it finds them clearly lower. A still lower one isn't ruled out.", "The remaining notes are on the crystal's structure and ground state.", "The gap in r²SCAN is typically 20 to 30% too narrow, by our tests."], "caution": "Some of these results are doubtful; see the notes after them.", "structure": {"cell": {"a": 9.255, "b": 9.823, "c": 11.109, "alpha": 76.17, "beta": 73.37, "gamma": 78.04}, "sites": [["Ba", "2i", 0.2764, 0.448, 0.8558], ["Ba", "2i", 0.2891, 0.5565, 0.443], ["Ba", "2i", 0.2897, 0.072, 0.4465], ["Ba", "2i", 0.3041, 0.9251, 0.8476], ["Al", "2i", 0.0481, 0.1605, 0.0073], ["Al", "2i", 0.0797, 0.292, 0.7068], ["Al", "2i", 0.0839, 0.7888, 0.7035], ["Al", "2i", 0.3696, 0.863, 0.2045], ["Al", "2i", 0.3973, 0.3659, 0.1866], ["B", "2i", 0.0605, 0.9243, 0.3369], ["B", "2i", 0.0685, 0.426, 0.3344], ["B", "2i", 0.3195, 0.151, 0.0915], ["B", "2i", 0.3823, 0.6585, 0.0601], ["B", "2i", 0.401, 0.2154, 0.6562], ["B", "2i", 0.4035, 0.7153, 0.645], ["O", "1a", 0, 0, 0], ["O", "2i", 0.0344, 0.562, 0.3595], ["O", "2i", 0.0372, 0.0622, 0.3529], ["O", "2i", 0.053, 0.6355, 0.6663], ["O", "2i", 0.0594, 0.1353, 0.6659], ["O", "2i", 0.0593, 0.2857, 0.8665], ["O", "2i", 0.0746, 0.7686, 0.8643], ["O", "2i", 0.2041, 0.8472, 0.3304], ["O", "2i", 0.214, 0.3568, 0.3209], ["O", "2i", 0.2408, 0.1173, 0.0185], ["O", "2i", 0.2741, 0.3138, 0.6346], ["O", "2i", 0.2756, 0.8153, 0.6274], ["O", "2i", 0.3243, 0.2898, 0.0887], ["O", "2i", 0.3624, 0.7981, 0.0747], ["O", "2i", 0.3814, 0.554, 0.1672], ["O", "2i", 0.3953, 0.0429, 0.1674], ["O", "2i", 0.4039, 0.6351, 0.939], ["O", "2i", 0.4217, 0.5838, 0.6215], ["O", "2i", 0.4371, 0.0916, 0.6162], ["O", "2i", 0.4831, 0.2482, 0.7308], ["O", "2i", 0.4957, 0.2475, 0.3013]], "relaxed_in": "r²SCAN", "starting_structure": "a calculated one from the Materials Project"}, "values": {"host_band_gap_eV": 6.25, "stable_charges": [1, -1, -2, -3], "further_charges_may_be_stable": true, "transition_levels": [{"charges": "+1/-1", "above_valence_band_eV": 2.52, "below_conduction_band_eV": 3.72}, {"charges": "-1/-2", "above_valence_band_eV": 3.2, "below_conduction_band_eV": 3.04}, {"charges": "-2/-3", "above_valence_band_eV": 3.84, "below_conduction_band_eV": 2.41}], "formation_energy_with_fermi_level_at_valence_band_top_eV": {"+1": 1.84, "0": 4.44, "-1": 6.89, "-2": 10.1, "-3": 13.94}, "formation_energy_with_fermi_level_in_mid_gap_eV": 3.77, "growth_for_these_energies": {"favours_the_defect": "most", "chemical_potentials_from_elements_at_0_K_eV": {"B": -5.25}, "in_equilibrium_with": ["O₂ gas at 1000 K and 1 bar", "solid BaAl₂O₄ from the Materials Project", "solid Ba₃(BO₃)₂ from our own calculations"]}, "opposite_growth": {"chemical_potentials_from_elements_at_0_K_eV": {"B": -0.18}, "in_equilibrium_with": ["solid Ba₆Al₄(B₆O₁₃)(B₆O₁₄)(BO₃)₂", "solid BaB₆ from the Materials Project", "solid Ba₇Al₆₄O₁₀₃ from the Materials Project"], "adds_to_formation_energy_eV": 5.07}, "unpaired_electrons": {"+1": 0, "-1": 0, "-2": 1, "-3": 0}, "capture_of_a_carrier": {"charge_before": -2, "captures": "hole", "zero_phonon_line_eV": 3.2, "relaxation_energy_eV": 2.4, "mean_phonon_energy_meV": null, "huang_rhys_factor": null, "classical_barrier_to_nonradiative_capture_eV": null, "emission_peak_if_radiative_eV": null, "emission_width_at_300_K_eV": null}}, "ground_state": {"method": "r²SCAN", "program": "our DFT code", "energy_above_hull_meV_per_atom": 0, "magnetic_order": "none"}, "notes_on_the_results": {"notes": ["Charges from +3 to −3 were calculated, in a supercell of 71 atoms whose images lie 9.3 Å apart. There, at one mean-value k-point, away from Γ, VASP relaxed 44 defect structures with PBEsol, and then, with r²SCAN, the best at each charge that the defect held. A relaxation stops, often at its first step in the second functional, once it is predicted to gain under 4 meV more in the first or 8 meV in the second, and that gain is counted. One that runs out of steps may have up to 50 meV left. The size correction (after Kumagai and Oba) uses a static permittivity of 7.8 to 8.7 by axis. Of three sites it is on the one that is lowest at a charge of −3, by 0.47 and 0.56 eV in PBEsol. Its other charges were started only there, and on another site its levels may differ. Of the six sites that B has, only three were calculated.", "Aligned by the mean electrostatic potential, HSE06's valence-band top lies 0.87 eV below r²SCAN's, and its conduction-band bottom 0.28 eV above r²SCAN's, whose gap is 5.10 eV with the supercell's settings. Unless it is said below, a deep level stays put while those edges move, so its depth changes by that edge's shift.", "The level (+1/−1) takes more than one electron at once, but there the charge 0 lies 0.07 eV higher, so near that a negative U isn't shown. It isn't clear whether one of its orbitals shifts with a band edge from r²SCAN to HSE06, which leaves its level (+2/+1) unsettled.", "At a charge of −3, one O atom nearby moves 1.4 Å away from the site, and then has 1 B at 1.55 Å and 1 Al at 1.73 Å. At a charge of −2, with one unpaired electron and 77% of the atoms' spin on one O, one O atom nearby moves 1.4 Å away from the site, and then has 1 B at 1.56 Å and 1 Al at 1.74 Å. At a charge of −1, one O atom nearby moves 2.9 Å, into the empty site, and then has 1 O at 1.49 Å and 1 Al at 1.76 Å, while one other O atom moves 2.1 Å away from the site. At a charge of +1, one O atom nearby moves 1.5 Å, into the empty site, and then has 2 O at 1.44 to 1.47 Å. At a charge of +2, with one unpaired electron and 61% of the atoms' spin on three O, one O atom nearby moves 1.5 Å, into the empty site, and then has 2 O at 1.37 to 1.41 Å.", "At a charge of −2 the defect can capture a hole from the valence-band top, which frees 3.20 eV. The atoms then rearrange, by 14.0 amu^½ Å in mass-weighted distance, and give 2.40 eV to phonons, so the emission peaks at 0.81 eV. Of that relaxation, 0.45 eV is the correction for the cell's size, mostly for the ions' polarisation beyond it. The motion and its forces are only those within the cell. An atom moves by 1.5 Å or more, so that distance is too long if a like site lies nearer. By the forces that set off that motion, the phonons' mean energy is 20 meV, and so the Huang–Rhys factor is 120. That makes the band 0.51 eV wide at half its height in the cold, and 0.85 eV at 300 K. The two states' parabolas cross 0.07 eV up, which is the classical barrier to capture without light. Any error in HSE06's gap passes into these energies. One pair of parabolas doesn't describe so long a move, so the phonons' energy, the Huang–Rhys factor and the barrier can't be trusted. By these energies so much of what the capture frees goes to phonons that it would hardly give light, so its peak and width are only for information. The hole is taken from its band's edge, though by this method it first traps itself in this crystal, by 1.33 eV, which would lower the zero-phonon line by as much. In our tests in GaN, this method's emission peaks were 0.15 to 0.9 eV too low.", "The energy at a charge of +2 turns on whether one of its orbitals shifts with a band edge from r²SCAN to HSE06, so neither that nor its levels are settled. Whether a charge more positive than +1 is stable isn't known, since that turns on an energy that this method can't give.", "These numbers aren't settled, and are only for information. With the Fermi level at the valence-band top, the formation energy came out at 4.80 eV at a charge of +3 and 1.40 eV at +2. Counted from the valence-band top, the runs put the level (+2/+1) at 0.44 eV.", "O₂ is taken as no richer than at 1000 K and 1 bar, and all else is at 0 K. With the Fermi level less than 1.60 eV below the conduction-band bottom its energy is below zero, so it would form until it had pushed the Fermi level back.", "The size correction reaches 2.4 eV, so the energy at a charge of −3 is less sure. Only the nearest neighbours are listed, so longer bonds may be left out. HSE06 often makes so wide a gap too narrow, by a few tenths of an eV or, in the widest, by over 2 eV, so levels may lie further from one edge or both than is given, and one just inside the true gap may be missed. The edges' error also passes into the formation energies of charged states, and of those with a shallow or localised carrier."], "on_the_method": {"known_error": "This sort of defect wasn't checked systematically, but donors' levels deeper than 0.1 eV were 0.4 eV from measured ones on average, and anion vacancies' 0.6 eV; formation energies were 0.5 eV off for Schottky and Frenkel pairs, nearly all in halides, and a like calculation of neutral oxygen vacancies was 0.8 eV off."}}, "run_times": {"this_property": ["Our DFT code, r²SCAN single point (71 atoms, 12 k-points): 17 s on 16 vCPUs (AMD EPYC).", "Our DFT code, HSE06 single point with band energies (71 atoms, 6 k-points, bands at 3 k-points): 6.1 min on 32 vCPUs (AMD EPYC).", "Our DFT code, r²SCAN single point with band energies (71 atoms, 36 k-points, bands at 4 k-points): 32 s on 16 vCPUs (AMD EPYC).", "Our DFT code, r²SCAN DFPT Γ-point phonons, permittivity and Born charges with their ground state (71 atoms, 12 k-points, further k-points of its own for the field's response): 5.9 min on 16 vCPUs (AMD EPYC).", "pydefect, finite-size charge corrections, 50 runs: 2 to 5 s each on 4 vCPUs (AMD EPYC), summing to 2.2 min.", "Its runs, timed or not, include those on the perfect crystal, and any on an element, but not those behind its hull of competing phases."]}}